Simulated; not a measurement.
{"formula": "Ti4IrPd", "space_group": "P4/mmm", "property": "plasma frequency and Fermi velocity", "method": {"name": "r²SCAN", "program": "The DFT code and BoltzTraP2 26.3.1", "known_error": "In our tests on 28 metals, its plasma frequencies missed the measured ones by 13% in the median and were mostly too high, most of all in the magnets Fe and FeSn, at 1.7 and 2.6 times the measured."}, "notes": ["BoltzTraP2 interpolated the bands from 216 irreducible k-points. The sums over the Fermi surface are at 300 K, without spin–orbit coupling. The plasma frequency is Drude's, unscreened. All electrons are taken to have one mean free path λ, which isn't calculated. Correlations that make electrons heavier are left out."], "values": {"plasma_frequency_eV": 3.75, "rms_fermi_velocity_1e5_m_per_s": 4.0, "resistivity_times_mean_free_path_1e-16_ohm_m2": 14.5, "lowest_plasma_frequency_eV": 2.6, "highest_plasma_frequency_eV": 4.21, "resistivity_times_mean_free_path_along_best_axis_1e-16_ohm_m2": 11.6, "resistivity_times_mean_free_path_along_worst_axis_1e-16_ohm_m2": 28.1}, "structure": {"cell": {"a": 3.06, "c": 9.987}, "sites": [["Ti", "2g", 0, 0, 0.3328], ["Ti", "2h", 0.5, 0.5, 0.1596], ["Ir", "1a", 0, 0, 0], ["Pd", "1d", 0.5, 0.5, 0.5]], "relaxed_in": "r²SCAN", "starting_structure": "a calculated one from the Open Quantum Materials Database"}, "ground_state": {"method": "r²SCAN", "program": "dft", "energy_above_hull_meV_per_atom": 6, "magnetic_order": "none"}, "notes_on_the_results": {"notes": ["The plasma frequency is 4.21 eV in the ab plane and 2.60 along c, with a root mean square of 3.75. On their own k-mesh, these sums have 0.53 states per eV and atom at the Fermi level.", "The resistivity times λ is 11.6 × 10⁻¹⁶ Ω m² in the ab plane and 28.1 along c, with a harmonic mean of 14.5."]}, "run_times": {"this_property": ["r²SCAN single point with band energies, 3 runs (6 atoms, 486 k-points): from 11 s (bands at 84 k-points) to 25 s (bands at 320 k-points) on 4 vCPUs (AMD EPYC), summing to 55 s.", "BoltzTraP2, band interpolation and Boltzmann transport, 2 runs (6 atoms, 6 bands): 4 s (84 irreducible k-points) and 4 s (216 irreducible k-points) on 4 vCPUs (AMD EPYC).", "Together these used 4.2 vCPU-minutes."]}}